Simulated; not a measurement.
{"formula": "SrAl3(BO3)4", "space_group": "R32", "property": "relaxed structure and formation energy", "method": {"name": "r²SCAN", "program": "dft", "known_error": "On oxides and halides in our tests, it missed measured formation enthalpies by 0.07 eV per atom and volumes by 1% on average. Its competing phases and elements may have used any of our builds. Put on one zero, their energies agreed within 0.13 meV per atom in nine of ten, but about one magnetic run in fifty ended in another state."}, "notes": ["A learned potential took the relaxation's first steps, and DFT finished it. No distortion of lower symmetry was looked for, except any that an order of spins or orbitals brings, so the crystal may be unstable against one.", "The hull is built from a list of measured and predicted phases of these elements, in the same method. Most of those were relaxed by a learned potential and then loosely by DFT, which in a few left the potential's cell as it was.", "A label such as B1 counts that element's sites, in the structure's order.", "The formation energy is relative to fcc Sr (ferromagnetic in r²SCAN, unlike the real metal; the moments lower that metal by about 8 meV per Sr atom), fcc Al, α-rhombohedral B and O₂ molecules.", "Our list of phases has no other structure of this formula, so none was compared.", "By the formula's charges, its anions' p bands have holes, which r²SCAN tends to spread too far. A real crystal would probably trap those, on single anions or between two, and so have a wider gap.", "r²SCAN can choose the wrong magnetic order, or give one to a crystal that really has none."], "caution": "Some of these results are doubtful; see the notes after them.", "values": {"formation_energy_eV_per_atom": -2.873, "energy_above_hull_meV_per_atom": 64, "cohesive_energy_eV_per_atom": 6.44, "band_gap_eV": 0.11, "gap_is_direct": true, "least_direct_gap_eV": 0.11, "density_g_per_cm3": 3.58, "volume_Å3_per_atom": 9.36, "magnetic_order": "ferromagnetic", "kind_of_order_is_decided_in_this_method": false, "net_moment_μB_per_formula_unit": 1.0, "dimensions_of_bonding": 3, "is_polar": false, "nearest_neighbours_Å": {"B–O": 1.35, "Al–O": 1.83, "Sr–O": 2.45}, "neighbours": {"Sr": "6 O at 2.45 Å [distorted SrO₆ trigonal prism; 6 more O at 3.08 Å]", "Al": "6 O (2 at 1.83 and 4 at 1.95 Å) [AlO₆ octahedron, angles 78 to 96°]", "B1 and B2": "3 O at 1.35 to 1.40 Å", "O1 and O2": "1 B at 1.38 to 1.40 Å and 2 Al at 1.95 Å", "O3": "1 B at 1.35 Å, 1 Al at 1.83 Å (B–O–Al 140°) and 1 Sr at 2.45 Å"}, "shortest_distances_of_other_pairs_Å": {"Al–Al": 3.04, "Sr–Al": 3.7}, "lowest_mixture_of_other_formulas": [{"formula": "SrAlB3O7", "space_group": "Cmme", "share_of_atoms": 0.6, "formation_energy_eV_per_atom": -2.965, "structure_is_by_analogy": true}, {"formula": "Al8O5(BO4)(BO3)3", "space_group": "C2/m", "share_of_atoms": 0.375, "formation_energy_eV_per_atom": -3.087}, {"formula": "O2", "space_group": "C2/m", "share_of_atoms": 0.025, "formation_energy_eV_per_atom": -0.028, "structure_is_from": "the Materials Project"}], "energy_above_that_mixture_meV_per_atom": 64}, "structure": {"cell": {"a": 9.328, "c": 7.45}, "sites": [["Sr", "3a", 0, 0, 0], ["Al", "9d", 0.5585, 0, 0], ["B", "3b", 0, 0, 0.5], ["B", "9e", 0.4394, 0, 0.5], ["O", "9e", 0.589, 0, 0.5], ["O", "9e", 0.8519, 0, 0.5], ["O", "18f", 0.0361, 0.2256, 0.1982]], "relaxed_in": "r²SCAN", "before_relaxation": {"source": "a calculated one from the Alexandria database", "space_group": "R32", "cell": {"a": 9.405, "c": 7.55}, "sites": [["Sr", "3a", 0, 0, 0], ["Al", "9d", 0.5578, 0, 0], ["B", "3b", 0, 0, 0.5], ["B", "9e", 0.4398, 0, 0.5], ["O", "9e", 0.5895, 0, 0.5], ["O", "9e", 0.852, 0, 0.5], ["O", "18f", 0.0353, 0.2248, 0.1988]]}}, "notes_on_the_results": {"notes": ["Through its 6 O, Sr shares corners with 6 Al and 6 B. Through its 6 O, Al shares edges with 2 Al, and corners with 2 Sr and 6 B. Through its 3 O, B1 shares corners with 6 Al. Through its 3 O, B2 shares corners with 2 Sr and 4 Al.", "The magnetic order is undecided, since a rougher run with opposed spins, which are slight within the atomic spheres, ended near or below parallel spins and wasn't followed up.", "The band gap is direct, at a point near k = (0, 1, 0.38). Both edges of the gap belong to the minority spin. Here k is in the reciprocal axes of the conventional cell."]}, "run_times": {"relaxation_and_ground_state": ["The learned potential PET-MAD, first guess at the structure, which DFT may not use (20 atoms): 16 s on 4 vCPUs (AMD EPYC).", "r²SCAN single point, 6 runs (20 atoms): from 8 s (80 k-points, light settings) to 16 s (80 k-points, spin-polarised, light settings) on 4 vCPUs (AMD EPYC), summing to 74 s.", "r²SCAN single point, 10 runs: from 7 s (20 atoms, 80 k-points, spin-polarised, light settings) to 15 s (40 atoms, 50 k-points, spin-polarised, light settings) on 16 vCPUs (AMD EPYC), summing to 1.8 min.", "r²SCAN relaxation, 4 runs (20 atoms): from 5 s (100 k-points, 5 steps) to 16 s (540 k-points, 5 steps) on 16 vCPUs (AMD EPYC), summing to 44 s.", "r²SCAN single point with band energies, 3 runs (20 atoms, 208 k-points, spin-polarised): from 11 s (bands at 6 k-points) to 22 s (bands at 106 k-points) on 16 vCPUs (AMD EPYC), summing to 47 s.", "Together these used 59 vCPU-minutes."]}}